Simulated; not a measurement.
{"formula": "Nb3Mo3Al2", "space_group": "R32", "property": "relaxed structure and formation energy", "method": {"name": "r²SCAN", "program": "dft", "known_error": "On alloys and other crystals with few anions or none in our tests, it missed measured formation enthalpies by 0.05 eV per atom and volumes by 1.5% on average. Its competing phases and elements may have used any of our builds. Put on one zero, their energies agreed within 0.13 meV per atom in nine of ten, but about one magnetic run in fifty ended in another state."}, "notes": ["A learned potential took the relaxation's first steps, and DFT finished it. No distortion of lower symmetry was looked for, except any that an order of spins or orbitals brings, so the crystal may be unstable against one.", "The hull is built from a list of measured and predicted phases of these elements, in the same method. Most of those were relaxed by a learned potential and then loosely by DFT, which in a few left the potential's cell as it was.", "In our tests the cohesive energies of 22 transition metals missed by 0.4 eV per atom on average, and a compound carries its elements' errors in proportion.", "The states at the Fermi level are averaged over about 0.1 eV.", "The formation energy is relative to bcc Nb, bcc Mo and fcc Al.", "Our list of phases has no other structure of this formula, so none was compared.", "The relaxed crystal is itself among the listed phases, one from the Materials Project."], "structure": {"cell": {"a": 7.172, "c": 8.741}, "sites": [["Nb", "9d", 0.7473, 0, 0], ["Mo", "9e", 0.2508, 0, 0.5], ["Al", "6c", 0, 0, 0.2526]], "relaxed_in": "r²SCAN", "before_relaxation": {"source": "a calculated one from the Materials Project", "space_group": "R32", "cell": {"a": 7.221, "c": 8.79}, "sites": [["Nb", "9d", 0.7462, 0, 0], ["Mo", "9e", 0.2497, 0, 0.5], ["Al", "6c", 0, 0, 0.2519]]}}, "values": {"formation_energy_eV_per_atom": -0.255, "energy_above_hull_meV_per_atom": 30, "cohesive_energy_eV_per_atom": 5.68, "band_gap_eV": 0.0, "states_at_fermi_level_per_eV_per_atom": 0.94, "unenhanced_sommerfeld_coefficient_mJ_per_K2_per_mol_of_atoms": 2.22, "density_g_per_cm3": 7.94, "volume_Å3_per_atom": 16.23, "magnetic_order": "none", "dimensions_of_bonding": 3, "is_polar": false, "nearest_neighbours_Å": {"Nb–Mo": 2.53, "Mo–Al": 2.81}, "neighbours": {"Nb": "6 Mo (2 at 2.53, 2 at 3.09 and 2 at 3.10 Å), 4 Al (2 at 2.82 and 2 at 2.86 Å) and 4 Nb (2 at 3.08 and 2 at 3.14 Å)", "Mo": "6 Nb (2 at 2.53, 2 at 3.09 and 2 at 3.10 Å), 4 Al (2 at 2.81 and 2 at 2.84 Å) and 4 Mo (2 at 3.09 and 2 at 3.12 Å)", "Al": "6 Mo (3 at 2.81 and 3 at 2.84 Å) and 6 Nb (3 at 2.82 and 3 at 2.86 Å) [icosahedron]"}, "lowest_mixture_of_other_formulas": [{"formula": "NbMo5Al2", "space_group": "Pm", "share_of_atoms": 0.486, "formation_energy_eV_per_atom": -0.275, "structure_is_from": "our own calculations"}, {"formula": "Nb2Al", "space_group": "P4_2/mnm", "share_of_atoms": 0.386, "formation_energy_eV_per_atom": -0.349, "structure_is_from": "the Materials Project"}, {"formula": "Nb4Mo5", "space_group": "P-3m1", "share_of_atoms": 0.129, "formation_energy_eV_per_atom": -0.133, "structure_is_by_analogy": true}], "energy_above_that_mixture_meV_per_atom": 30}, "notes_on_the_results": {"notes": ["No lower state came from starting with parallel or opposed spins."]}, "run_times": {"relaxation_and_ground_state": ["The learned potential PET-MAD, first guess at the structure, which DFT may not use (8 atoms): 12 s on 4 vCPUs (AMD EPYC).", "r²SCAN single point, 11 runs: from 10 s (8 atoms, 256 k-points, light settings) to 30 s (8 atoms, 256 k-points, spin-polarised, light settings) on 4 vCPUs (AMD EPYC), summing to 3.8 min.", "r²SCAN single point, 6 runs (spin-polarised, light settings): from 8 s to 25 s (both of those: 16 atoms, 128 k-points) on 16 vCPUs (AMD EPYC), summing to 99 s.", "r²SCAN relaxation (8 atoms, 320 k-points, 5 steps): 21 s on 4 vCPUs (AMD EPYC).", "r²SCAN single point with band energies (8 atoms, 500 k-points, bands at 182 k-points): 11 s on 16 vCPUs (AMD EPYC).", "Together these used 47 vCPU-minutes."]}}